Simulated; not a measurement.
{"formula": "In0.938V0.062N", "space_group": "P6_3mc", "property": "random alloy", "of": {"alloy": "In1-xVxN", "x": 0.062}, "method": {"name": "r²SCAN on a special quasirandom cell of 64 atoms, at 0 K and without the entropy of mixing", "program": "The DFT code, and icet 4.0 for the arrangement", "known_error": "We have no test on such alloys, and in our tests on eight alloys of two metals, the mixing energy missed the measured or fitted one by 17 meV per atom on average, and by 48 in Cu–Au."}, "notes": ["Those differ slightly, which adds to the error of any difference between the runs, and can by itself fail a check.", "In our tests two codes' mixing energies differed by up to 1.3 meV per atom, which here would be 0.04 eV in the interaction parameter.", "The cell's spins were started in the antiferromagnetic order that was found for VN. No other start was tried, so a lower state may exist, and a real alloy's spins may be disordered. The mixing energy is taken from each end member's own lowest state, which for InN has no moments.", "In our tests on metals, r²SCAN made strong magnets' moments 14% too large on average, and gave moments to many that have no magnetic order, which can also shift a mixing energy.", "Without a U, r²SCAN's gap in a compound with moments on an open d shell can be several times too narrow, or missing.", "The cell holds only 2 V atoms, so it is a rough stand-in for a random alloy.", "The distances are means over each shared site's 4 nearest atoms.", "The formation energy is relative to tetragonal In, bcc V and N₂ molecules.", "Our list of phases has no other structure of this formula, so none was compared."], "values": {"mixing_energy_meV_per_atom": 29.8, "interaction_parameter_eV_per_shared_site": 1.018, "formation_energy_eV_per_atom": -0.139, "net_spin_moment_μB_per_atom": null, "mean_sizes_of_spin_moments_in_atomic_spheres_μB": {"V": 1.19}, "density_g_per_cm3": 6.75, "volume_Å3_per_atom": 15.36, "volume_above_vegards_law_percent": 0.9, "mean_nearest_neighbour_distances_Å": {"In–N": 2.17, "V–N": 1.97}}, "structure": {"cell": {"a": 3.529, "c": 5.696}, "sites": [[{"In": 0.938, "V": 0.062}, "2b", "1/3", "2/3", 0], ["N", "2b", "1/3", "2/3", 0.3794]], "relaxed_in": "r²SCAN", "starting_structure": "one between the relaxed InN and VN, both begun in the structure of InN, which is a measured one from the Crystallography Open Database"}, "ground_state": {"method": "r²SCAN", "program": "dft", "energy_above_hull_meV_per_atom": 39}, "notes_on_the_results": {"notes": ["The cell has no gap in r²SCAN, so HSE06 wasn't run.", "VN relaxes far from this structure, into space group P6_3/mmc, and the mixing energy and Vegard's law are taken from that form.", "Among measured and predicted phases the hull is of InN (P6_3mc) and VN (P-6m2), and lies 9 meV per atom below those end members.", "The mixing energy takes the end members on the cell's own k-points, and would be 29.9 meV per atom with them on their usual meshes. In our tests on small cells of metals, the k-points left errors of up to 4 meV per atom in the mixing energy.", "The cell's net moment of 0.05 μB per atom doesn't count as a value, since it depends on how this one arrangement shares the atoms between the two directions of spin.", "The structure is the supercell's average, in InN's symmetry, and the atoms lie up to 0.26 Å from its sites. A learned potential took the relaxation's first steps, and DFT finished it."]}, "run_times": {"this_property": ["r²SCAN single point, 37 runs: from 3 s (4 atoms, 600 k-points, light settings) to 20 s (8 atoms, 504 k-points, spin-polarised, light settings) on 4 vCPUs (AMD EPYC), summing to 5.5 min.", "r²SCAN single point, 7 runs: from 7 s (8 atoms, 540 k-points, spin-polarised, light settings) to 22 s (4 atoms, 1,920 k-points, spin-polarised) on 16 vCPUs (AMD EPYC), summing to 81 s.", "r²SCAN relaxation, 11 runs: from 7 s (4 atoms, 847 k-points, 5 steps) to 13 s (4 atoms, 144 k-points, spin-polarised, 7 steps) on 4 vCPUs (AMD EPYC), summing to 1.9 min.", "r²SCAN relaxation, 12 runs: from 8 s (4 atoms, 4,332 k-points, 3 steps) to 8.6 min (64 atoms, 60 k-points, spin-polarised, 6 steps) on 16 vCPUs (AMD EPYC), summing to 11 min.", "r²SCAN single point with band energies, 2 runs (4 atoms, 847 k-points): 3 s (bands at 3 k-points) and 6 s (bands at 300 k-points) on 4 vCPUs (AMD EPYC).", "r²SCAN single point with band energies (4 atoms, 6,400 k-points, bands at 390 k-points, spin-polarised): 9 s on 16 vCPUs (AMD EPYC).", "The learned potential PET-OMat, first guess at the structure, which DFT may not use (4 atoms): 7 s on 4 vCPUs (Intel Xeon).", "r²SCAN relaxation (8 atoms, 576 k-points, spin-polarised, 14 steps): 3.4 min on 16 vCPUs (AMD EPYC).", "The learned potential PET-OMat, relaxations of the shaken end members, with the choice of their supercell (64 atoms): 16 s on 4 vCPUs (Intel Xeon).", "icet and the learned potential PET-OMat, search for a special quasirandom structure, and its relaxation to start DFT from (64 atoms): 19 s on 4 vCPUs (Intel Xeon).", "r²SCAN single point (64 atoms, 120 k-points, spin-polarised): 78 min on 16 vCPUs (AMD EPYC).", "Together these used 26 vCPU-hours.", "Its runs, timed or not, include those on its pure end members."]}}